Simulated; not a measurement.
{"formula": "Tl2AgGaF6", "space_group": "Fm-3m", "property": "effective masses", "method": {"name": "r²SCAN without spin–orbit coupling or phonons, as the bare bands' conductivity masses, averaged over each edge's carriers at 300 K", "program": "The DFT code and BoltzTraP2 26.3.1"}, "notes": ["The distance to the next band is the least at one k-point, among the states within 0.1 eV of the edge.", "Spin–orbit coupling on its heavy atoms can change the masses markedly.", "The remaining notes are on the crystal's structure and ground state.", "r²SCAN puts Cu's and Ag's filled d levels too high, so such a compound's gap is typically 1 to 2 eV too narrow, and can close.", "With spin–orbit coupling a gap in r²SCAN is usually too narrow, so it needn't be nearer the real one than the gap without."], "caution": "Some of these results are doubtful; see the notes after them.", "values": {"electron_mass_mₑ": 0.61, "electron_density_of_states_mass_mₑ": 1.3, "effective_density_of_conduction_states_at_300_K_per_cm3": 3.8e+19, "conduction_bottom_at": "X", "distance_to_the_next_conduction_band_eV": 1.18, "hole_mass_mₑ": 3.0, "hole_density_of_states_mass_mₑ": 13, "effective_density_of_valence_states_at_300_K_per_cm3": 1.2e+21, "valence_top_at": "X", "distance_to_the_next_valence_band_eV": 0.0}, "structure": {"cell": {"a": 8.601}, "sites": [["Tl", "8c", 0.25, 0.25, 0.25], ["Ag", "4a", 0, 0, 0], ["Ga", "4b", 0.5, 0.5, 0.5], ["F", "24e", 0.2796, 0, 0]], "relaxed_in": "r²SCAN", "starting_structure": "a calculated one from the Alexandria database"}, "ground_state": {"method": "r²SCAN", "program": "dft", "energy_above_hull_meV_per_atom": 0, "magnetic_order": "none"}, "notes_on_the_results": {"on_the_method": {"known_error": "We have no test on bands as narrow as its holes', whose masses depend strongly on the functional, and whose real carriers often hop as small polarons."}}, "run_times": {"this_property": ["r²SCAN single point with band energies, 5 runs (10 atoms, 4×4×4 k-mesh): from 6 s (bands at 1 k-point) to 20 s (bands at 130 k-points) on 4 vCPUs (Intel Xeon), summing to 58 s.", "r²SCAN single point with band energies, 2 runs (10 atoms, 4×4×4 k-mesh, bands at 320 k-points): 8 to 12 s each on 16 vCPUs.", "BoltzTraP2, band interpolation and Boltzmann transport (10 atoms, 3 bands, 257 irreducible k-points): 10 s on 4 vCPUs (AMD EPYC).", "Together these used 9.9 vCPU-minutes."]}}